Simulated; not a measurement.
{"formula": "Ti2MnCo", "space_group": "Fm-3m", "property": "magnetic ordering temperature, exchange couplings and magnons", "method": {"name": "r²SCAN linear response, with a classical Monte Carlo", "program": "The DFT code and UppASD 6.0.2"}, "notes": ["The spins are turned slightly, with all the electrons free to relax, and the energy is mapped on E = −Σ J e·e over pairs of unit vectors, so a positive J favours parallel spins.", "The Curie–Weiss temperature is much rougher than an ordering temperature, and can have the wrong sign where couplings compete.", "A coupling's neighbours are the number of such pairs that an atom of its first site has, on average.", "The remaining notes are on the crystal's structure and ground state.", "r²SCAN puts the magnetic metals Cr, Fe and Co too low in energy beside many of their compounds, so one that has been made can seem unstable, most of all where that element is among its competing phases.", "r²SCAN can give a metal moments that are too large, or that the real one lacks, and can choose the wrong order."], "caution": "Some of these results are doubtful; see the notes after them.", "structure": {"cell": {"a": 5.908}, "sites": [["Ti", "8c", 0.25, 0.25, 0.25], ["Mn", "4a", 0, 0, 0], ["Co", "4b", 0.5, 0.5, 0.5]], "relaxed_in": "r²SCAN", "starting_structure": "a calculated one from the Open Quantum Materials Database"}, "values": {"neel_temperature_K": 214, "mean_field_temperature_K": 268, "curie_weiss_temperature_K": 68, "model_keeps_the_order": true, "magnon_bandwidth_meV": 288, "fastest_magnon_speed_km_per_s": 59, "mean_spins_by_hirshfeld_partitioning_μB": {"Co": 0.81}, "chief_couplings": [{"pair": "Co–Co", "distance_Å": 4.18, "neighbours": 12, "spins": "67% opposed", "J_meV": -1.9}, {"pair": "Co–Co", "distance_Å": 5.91, "neighbours": 2, "spins": "parallel", "J_meV": 10.5}, {"pair": "Co–Co", "distance_Å": 5.91, "neighbours": 4, "spins": "parallel", "J_meV": 7.9}, {"pair": "Co–Co", "distance_Å": 7.24, "neighbours": 24, "spins": "67% opposed", "J_meV": -0.5}, {"pair": "Co–Co", "distance_Å": 8.36, "neighbours": 8, "spins": "parallel", "J_meV": 0.27}, {"pair": "Co–Co", "distance_Å": 8.36, "neighbours": 4, "spins": "parallel", "J_meV": 0.05}, {"pair": "Co–Co", "distance_Å": 11.82, "neighbours": 6, "spins": "parallel", "J_meV": 0.44}, {"pair": "Co–Co", "distance_Å": 12.53, "neighbours": 24, "spins": "67% opposed", "J_meV": -0.11}, {"pair": "Co–Co", "distance_Å": 12.53, "neighbours": 12, "spins": "67% opposed", "J_meV": 0.02}]}, "ground_state": {"method": "r²SCAN", "program": "dft", "energy_above_hull_meV_per_atom": 19, "magnetic_order": "antiferromagnetic"}, "notes_on_the_results": {"notes": ["In this calculation it is a metal. The moment on Mn (0.18 μB) counts as induced, and not as a spin. Induced moments are by Hirshfeld's partitioning. The spins of Co are given the atoms' own moments, by Hirshfeld's partitioning, since the DFT code's figure for the moment that turns with each is much smaller, or of the other sign. The magnons depend on that choice, and are rough.", "All of one atom's couplings add up to: Co +68.6 meV. In such a sum each counts as positive where it favours this order. The model fades them out between 12 and 24 Å, and each sum is of the faded ones, though the chief couplings are given whole. Pairs that the crystal's symmetry relates have different couplings in this order, which no Heisenberg model on a rigid lattice would give. The couplings are therefore averaged, and then add up to: Co +69.2 meV. In the model, parallel spins lie 26 meV per spin above this order, with the structure held.", "In the model this order is stable against every small turn, so no spiral, canting or other order lies lower. That is for the averaged couplings. With those that were calculated, a small turn lowers this order's energy.", "Moments this small change their size as they turn, which the model leaves out, so the temperatures may be wrong by a factor of two or more.", "The magnons are from linear spin-wave theory without anisotropy. The higher magnons would be broadened by the electrons' spin flips. The model holds these small moments at a fixed size, so its magnons may be far off.", "The response is on a k-mesh of 864 points, with a smearing of 0.1 eV.", "A metal's distant couplings converge slowly. In our test on 142 metals of up to 16 atoms, by the force theorem, a k-mesh 1.5 times as fine, with the couplings faded out by 36 Å, changed the mean-field temperature by a median 1%. It changed those stiffnesses and magnon speeds that we would give as values by a median 3%, and one in ten by over 14%, and it reversed the order's stability against small turns in 9 of the metals.", "The remaining notes are on the crystal's structure and ground state.", "The crystal lies 19 meV per atom above another structure of this formula, one from OQMD in space group P4/mmm."]}, "run_times": {"this_property": ["r²SCAN single point (8 atoms, 150 k-points, spin-polarised, light settings): 8 s on 4 vCPUs (AMD EPYC).", "r²SCAN single point with exchange couplings (8 atoms, 864 k-points, spin-polarised): 5.9 min on 8 vCPUs (Intel Xeon).", "UppASD, classical Heisenberg Monte Carlo temperature scan with the model's ground state and spin waves (2 spins and 1,060 couplings per cell, supercells of some thousands of spins): 7.5 min on 2 vCPUs (AMD EPYC).", "Together these used 63 vCPU-minutes."]}}